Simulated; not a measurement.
{"formula": "ZnGaON", "space_group": "Pca2_1", "property": "Seebeck coefficient against doping and temperature", "of": {"carriers": "holes"}, "method": {"name": "Boltzmann equation at a constant relaxation time, on r²SCAN's bands with spin–orbit coupling", "program": "The DFT code and BoltzTraP2 26.3.1"}, "notes": ["BoltzTraP2 interpolated the bands from 131 k-points that symmetry leaves distinct, and misses further points near the edges by about 1 meV.", "Each mass is that of one parabolic band with as many holes and the same conductivity or Seebeck coefficient.", "The values without an axis are for grains of all orientations side by side.", "While one sign of carrier conducts, the coefficient depends on how the relaxation time changes with energy, and not on its length. The second set of values has scattering in proportion to the density of states, which in doped crystals missed measurements by more, nearly always falling short, and sometimes had the wrong sign.", "Doping only moves the Fermi level in the static crystal's bands, which is crude at 10²¹ per cm³. Phonon drag and polarons are left out, and whether the crystal can be so doped or so heated isn't calculated.", "The remaining notes are on the crystal's structure and ground state.", "The gap of an oxide of Zn, Cd, In or tetravalent Sn in r²SCAN is often half the real one."], "caution": "Some of these results are doubtful; see the notes after them.", "values": {"net_doping_per_cm3": [1e+18, 1e+19, 1e+20, 1e+21], "seebeck_coefficient_microvolt_per_K": {"300 K": [607, 409, 218, 72], "600 K": [700, 502, 306, 132], "900 K": [757, 559, 362, 178]}, "seebeck_coefficient_with_scattering_by_density_of_states_microvolt_per_K": {"300 K": [549, 352, 166, 34], "600 K": [639, 441, 246, 77], "900 K": [692, 494, 298, 117]}, "seebeck_coefficient_by_axis_microvolt_per_K": {"a": {"300 K": [603, 405, 214, 71], "600 K": [698, 499, 304, 132], "900 K": [754, 556, 359, 176]}, "b": {"300 K": [610, 413, 222, 69], "600 K": [702, 504, 308, 134], "900 K": [767, 569, 372, 193]}, "c": {"300 K": [609, 411, 220, 74], "600 K": [702, 504, 308, 132], "900 K": [757, 558, 361, 176]}}, "conductivity_over_relaxation_time_1e18_per_ohm_m_s": {"300 K": [0.02, 0.2, 2.0, 17], "600 K": [0.018, 0.18, 1.7, 15], "900 K": [0.015, 0.15, 1.5, 14]}, "conductivity_over_relaxation_time_by_axis_1e18_per_ohm_m_s": {"a": {"300 K": [0.024, 0.24, 2.4, 20], "600 K": [0.021, 0.21, 2.0, 18], "900 K": [0.018, 0.18, 1.8, 16]}, "b": {"300 K": [0.0085, 0.085, 0.85, 7.5], "600 K": [0.0076, 0.076, 0.76, 6.7], "900 K": [0.0068, 0.068, 0.67, 6.2]}, "c": {"300 K": [0.027, 0.27, 2.7, 24], "600 K": [0.024, 0.24, 2.4, 22], "900 K": [0.021, 0.21, 2.1, 19]}}, "fermi_level_below_the_valence_band_top_eV": {"300 K": [-0.12, -0.06, 0.01, 0.13], "600 K": [-0.29, -0.17, -0.05, 0.11], "900 K": [-0.5, -0.32, -0.13, 0.08]}, "conductivity_mass_in_electron_masses": {"300 K": [1.4, 1.4, 1.4, 1.7], "600 K": [1.6, 1.6, 1.6, 1.8], "900 K": [1.8, 1.8, 1.9, 2.0]}, "seebeck_mass_in_electron_masses": {"300 K": [2.4, 2.4, 2.4, 2.5], "600 K": [2.5, 2.5, 2.5, 2.6], "900 K": [2.6, 2.6, 2.6, 2.6]}, "highest_power_factor_over_relaxation_time_1e10_W_per_m_K2_s": {"300 K": 11, "600 K": 27, "900 K": 44}, "doping_at_that_power_factor_per_cm3": {"300 K": 3e+20, "600 K": 8e+20, "900 K": 1e+21}, "seebeck_coefficient_at_that_power_factor_microvolt_per_K": {"300 K": 138, "600 K": 150, "900 K": 178}, "gap_of_these_bands_eV": 1.72}, "structure": {"cell": {"a": 5.561, "b": 6.41, "c": 5.206}, "sites": [["Zn", "4a", 0.0792, 0.1336, 0], ["Ga", "4a", 0.0876, 0.6168, 0.0008], ["O", "4a", 0.0735, 0.1325, 0.3904], ["N", "4a", 0.0905, 0.6184, 0.3694]], "relaxed_in": "r²SCAN", "starting_structure": "a calculated one from the Open Quantum Materials Database"}, "ground_state": {"method": "r²SCAN", "program": "dft", "energy_above_hull_meV_per_atom": 10, "magnetic_order": "none"}, "notes_on_the_results": {"notes": ["The bands have a gap of 1.72 eV, against a gap of 1.72 eV without spin–orbit coupling.", "Within 0.3 eV of their top, the valence bands have maxima at Γ (one valley, shared by 2 bands) and at Γ (one valley, 0.24 eV lower).", "The highest power factor is sought among the dopings of 10¹⁷ to 10²¹ per cm³ that give the coefficient the carriers' own sign, and leave the Fermi level within 0.5 eV of the gap. At 900 K it is still rising at one of those limits.", "The remaining notes are on the crystal's structure and ground state.", "The crystal lies 10 meV per atom above another structure of this formula, one from our own calculations in space group P3m1."], "on_the_method": {"known_error": "In our only tests with gaps over 1 eV in r²SCAN, on three oxides and TiCoSb, whose gaps reach 2.2 eV, it fell short of all 14 measured coefficients, typically by a third."}}, "run_times": {"this_property": ["r²SCAN+SOC single point with band energies, 4 runs (16 atoms, 48 k-points): from 15 s (bands at 4 k-points) to 41 s (bands at 73 k-points) on 16 vCPUs (AMD EPYC), summing to 1.8 min.", "BoltzTraP2, band interpolation and Boltzmann transport (16 atoms, 14 bands, 131 irreducible k-points): 8 s on 4 vCPUs (AMD EPYC).", "BoltzTraP2, band interpolation and search for valleys (16 atoms, 14 bands, 131 irreducible k-points): 8 s on 4 vCPUs (AMD EPYC).", "Together these used 30 vCPU-minutes."]}}